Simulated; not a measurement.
{"formula": "SrMn3(BO3)4", "space_group": "C2", "property": "magnetic ordering temperature, exchange couplings and magnons", "method": {"name": "r²SCAN+U (U = 1.7 eV on Mn) fit to collinear orders' energies, with a classical Monte Carlo", "program": "The DFT code and UppASD 6.0.2", "known_error": "On oxides and fluorides with a U it was mostly too low, and came within a quarter of the measured ordering temperature for 7 of 9 in our first test but only 1 of 11 in a second, where it gave 0.1 to 2 times the measured one, and it was far too high for a ferromagnetic iodide."}, "notes": ["The couplings are from the energies of collinear orders, with the relaxed crystal held. 22 runs were made, in cells of up to 80 atoms. The k-meshes have 54 to 108 points.", "The Curie–Weiss temperature is much rougher than an ordering temperature, and can have the wrong sign where couplings compete.", "A coupling's neighbours are the number of such pairs that an atom of its first site has, on average.", "With a U the couplings and magnons may still be too strong. Classical spins order too low, which can hide that in the temperature.", "An element's sites are numbered as they come in the structure.", "The remaining notes are on the crystal's structure and ground state.", "In our tests on oxides, the gap in r²SCAN with a U missed measured ones by 0.5 eV on average, and was about as often too wide as too narrow.", "r²SCAN+U can choose the wrong magnetic order, or give one to a crystal that really has none.", "With a U, an order of the d orbitals can distort a crystal far more than it really does."], "caution": "The crystal's structure or ground state is in some doubt; see the notes after the results.", "values": {"curie_temperature_K": 110, "mean_field_temperature_K": 364, "curie_weiss_temperature_K": 310, "model_keeps_the_order": true, "magnon_bandwidth_meV": 120, "spin_wave_stiffness_meV_Å2": 53, "exchange_stiffness_pJ_per_m": 1.2, "mean_spins_with_what_they_induce_μB": {"Mn1": 3.2, "Mn2": 3.9}, "chief_couplings": [{"pair": "Mn2–Mn2", "distance_Å": 3.13, "neighbours": 1, "J_meV": 4.7}, {"pair": "Mn2–Mn2", "distance_Å": 4.47, "neighbours": 1, "J_meV": 1.1}, {"pair": "Mn2–Mn2", "distance_Å": 4.78, "neighbours": 2, "J_meV": 1.5}, {"pair": "Mn2–Mn2", "distance_Å": 5.55, "neighbours": 1, "J_meV": -8.5}, {"pair": "Mn2–Mn2", "distance_Å": 6.14, "neighbours": 2, "J_meV": 0.7}, {"pair": "Mn2–Mn2", "distance_Å": 6.23, "neighbours": 1, "J_meV": 2.1}, {"pair": "Mn1–Mn2", "distance_Å": 3.21, "neighbours": 2, "J_meV": 59.2}, {"pair": "Mn1–Mn2", "distance_Å": 4.39, "neighbours": 2, "J_meV": 1.2}, {"pair": "Mn1–Mn2", "distance_Å": 4.86, "neighbours": 2, "J_meV": 1.9}, {"pair": "Mn1–Mn2", "distance_Å": 6.26, "neighbours": 2, "J_meV": -1.1}, {"pair": "Mn1–Mn1", "distance_Å": 6.03, "neighbours": 4, "J_meV": 2.9}]}, "structure": {"cell": {"a": 7.526, "b": 9.411, "c": 6.137, "beta": 112.63}, "sites": [["Sr", "2a", 0, 0, 0], ["Mn", "2a", 0, 0.4336, 0], ["Mn", "4c", 0.2196, 0.7619, 0.5458], ["B", "2b", 0, 0.0449, 0.5], ["B", "2b", 0, 0.4831, 0.5], ["B", "4c", 0.2174, 0.7124, 0.0582], ["O", "2b", 0, 0.6274, 0.5], ["O", "2b", 0, 0.8955, 0.5], ["O", "4c", 0.0615, 0.4093, 0.3455], ["O", "4c", 0.1099, 0.1097, 0.3986], ["O", "4c", 0.1747, 0.7898, 0.216], ["O", "4c", 0.1915, 0.5682, 0.0273], ["O", "4c", 0.198, 0.2792, 0.083]], "relaxed_in": "r²SCAN+U (U = 1.7 eV on Mn)", "starting_structure": "a calculated one from the Alexandria database"}, "ground_state": {"method": "r²SCAN+U", "program": "dft", "energy_above_hull_meV_per_atom": 62, "magnetic_order": "ferromagnetic"}, "notes_on_the_results": {"notes": ["They are fitted to E = −Σ J e·e over pairs of unit vectors, so a positive J favours parallel spins. There are 16 couplings, out to 6.3 Å, which take in those of longer bonds. Of the couplings, 5 are too small to tell from none, and taken as none. The fit misses the energies by 0.40 meV per spin, where those energies span 89 meV per spin. In this method it is a metal, whose couplings can reach much further than these cells show, so the fit is rougher than an insulator's.", "All of one atom's couplings add up to: Mn1 +134, Mn2 +64.9 meV.", "In the model this order is stable against every small turn, so no spiral, canting or other order lies lower.", "The magnons are from linear spin-wave theory without anisotropy. Their stiffness is the geometric mean of three principal values that run from 32 to 93 meV Å². The higher magnons would be broadened by the electrons' spin flips.", "With the same couplings, quantum spins that all had one S would have mean-field and Curie–Weiss temperatures (S + 1)/S times as large as these classical ones. But the model's moments differ in size, and if the real spins do too, no such factor holds.", "The remaining notes are on the crystal's structure and ground state.", "The crystal's relaxation began in space group R32 with 20 atoms in the primitive cell, and didn't keep that symmetry.", "The gap depends on the magnetic order: on the k-points of the final runs in r²SCAN+U, an order with opposed spins at +6.1 meV per Mn has a gap of about 0.4 eV, where the given order has none."]}, "run_times": {"this_property": ["r²SCAN+U single point, 22 runs (spin-polarised): from 50 s (40 atoms, 108 k-points) to 4.6 min (80 atoms, 54 k-points) on 16 vCPUs (AMD EPYC), summing to 51 min.", "UppASD, classical Heisenberg Monte Carlo temperature scan with the model's ground state and spin waves (6 spins and 36 couplings per cell, supercells of some thousands of spins): 21 s on 16 vCPUs (AMD EPYC).", "Together these used 14 vCPU-hours."]}}